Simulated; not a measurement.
{"formula": "ErAgW2O8", "space_group": "C2/m", "property": "infrared spectrum", "method": {"name": "r²SCAN, from the harmonic vibrations at Γ and the Born charges", "program": "our DFT code", "known_error": "In our tests of r²SCAN on 200 measured infrared and Raman lines of 41 crystals, half of the frequencies were within 1.6% and nine in ten within 7%, soft ones worst, but no intensity was compared with a measurement; none of those tests used our PAW files with 4f in the core."}, "notes": ["By symmetry, the optical modes are 19Ag + 17Bg, seen in Raman spectra alone; and 14Au + 19Bu, seen in infrared spectra alone.", "Only a few kinds of bond are examined in naming a mode's motion, so it may also stretch others.", "The lines are at their harmonic, transverse frequencies. Stability away from Γ wasn't calculated. Intensities are areas, averaged over directions and for a mole of the formula as it's written. A relative one has the largest as 100, and is null where symmetry forbids the line. Brackets give the direction of the field that is absorbed. Only the main shares of the kinetic energy are given.", "The values leave out spin–orbit coupling.", "The remaining notes are on the crystal's structure and ground state.", "Er is calculated as trivalent, with its 4f electrons held in the core, so their moment and levels are left out. Its PAW file is pslibrary's, regenerated with an added f projector that was set by agreement with VASP.", "r²SCAN puts Cu's and Ag's filled d levels too high, so such a compound's gap is typically 0.8 to 1.5 eV too narrow, and can close.", "With spin–orbit coupling a gap in r²SCAN is usually too narrow, so it needn't be nearer the real one than the gap without.", "The ground state's values with spin–orbit coupling are our DFT code's without it, plus the changes that VASP finds in r²SCAN, since our DFT code can't add it with our PAW files that hold 4f electrons in the core."], "caution": "The crystal's structure or ground state is in some doubt; see the notes after the results.", "values": {"infrared_active_lines": 33, "strongest_line_cm-1": 576, "its_intensity_km_per_mol": 2076, "total_intensity_km_per_mol": 10384, "highest_polar_longitudinal_frequency_cm-1": 962, "lines": [{"frequency_cm-1": 34, "symmetry": "Bg", "relative_intensity": null, "raman_active": true, "kinetic_energy": "Ag 96%"}, {"frequency_cm-1": 42, "symmetry": "Au (∥ b)", "relative_intensity": 1, "raman_active": false, "kinetic_energy": "Ag 85%"}, {"frequency_cm-1": 63, "symmetry": "Ag", "relative_intensity": null, "raman_active": true, "kinetic_energy": "Ag 98%"}, {"frequency_cm-1": 64, "symmetry": "Bg", "relative_intensity": null, "raman_active": true, "kinetic_energy": "Er 45%, W 43%"}, {"frequency_cm-1": 72, "symmetry": "Bu (⊥ b)", "relative_intensity": 1, "raman_active": false, "kinetic_energy": "Ag 83%"}, {"frequency_cm-1": 82, "symmetry": "Ag", "relative_intensity": null, "raman_active": true, "kinetic_energy": "W 46%, Er 35%"}, {"frequency_cm-1": 96, "symmetry": "Bg", "relative_intensity": null, "raman_active": true, "kinetic_energy": "W 67%, Er 17%"}, {"frequency_cm-1": 101, "symmetry": "Ag", "relative_intensity": null, "raman_active": true, "kinetic_energy": "Ag 76%, Er 22%"}, {"frequency_cm-1": 104, "symmetry": "Bg", "relative_intensity": null, "raman_active": true, "kinetic_energy": "Er 52%, W 36%"}, {"frequency_cm-1": 110, "symmetry": "Bu (⊥ b)", "relative_intensity": 0, "raman_active": false, "kinetic_energy": "Ag 50%, W 31%"}, {"frequency_cm-1": 115, "symmetry": "Bu (⊥ b)", "relative_intensity": 0, "raman_active": false, "kinetic_energy": "W 58%, Ag 31%"}, {"frequency_cm-1": 117, "symmetry": "Au (∥ b)", "relative_intensity": 7, "raman_active": false, "kinetic_energy": "Er 49%, W 40%"}, {"frequency_cm-1": 127, "symmetry": "Bu (⊥ b)", "relative_intensity": 6, "raman_active": false, "kinetic_energy": "Er 60%, W 28%"}, {"frequency_cm-1": 130, "symmetry": "Ag", "relative_intensity": null, "raman_active": true, "kinetic_energy": "W 79%"}, {"frequency_cm-1": 132, "symmetry": "Bg", "relative_intensity": null, "raman_active": true, "kinetic_energy": "O 47%, Er 36%, W 16%"}, {"frequency_cm-1": 150, "symmetry": "Bg", "relative_intensity": null, "raman_active": true, "kinetic_energy": "O 52%, W 31%, Er 16%"}, {"frequency_cm-1": 155, "symmetry": "Ag", "relative_intensity": null, "raman_active": true, "kinetic_energy": "W 41%, Er 33%, O 20%"}, {"frequency_cm-1": 157, "symmetry": "Au (∥ b)", "relative_intensity": 3, "raman_active": false, "kinetic_energy": "W 64%, Er 24%"}, {"frequency_cm-1": 158, "symmetry": "Bu (⊥ b)", "relative_intensity": 16, "raman_active": false, "kinetic_energy": "Er 59%, W 21%, O 17%"}, {"frequency_cm-1": 180, "symmetry": "Bg", "relative_intensity": null, "raman_active": true, "kinetic_energy": "O 87%"}, {"frequency_cm-1": 182, "symmetry": "Bu (⊥ b)", "relative_intensity": 0, "raman_active": false, "kinetic_energy": "O 81%"}, {"frequency_cm-1": 192, "symmetry": "Ag", "relative_intensity": null, "raman_active": true, "kinetic_energy": "W 76%, O 21%"}, {"frequency_cm-1": 203, "symmetry": "Au (∥ b)", "relative_intensity": 5, "raman_active": false, "kinetic_energy": "O 98%"}, {"frequency_cm-1": 211, "symmetry": "Bg", "relative_intensity": null, "raman_active": true, "kinetic_energy": "O 70%, W 17%"}, {"frequency_cm-1": 221, "symmetry": "Bu (⊥ b)", "relative_intensity": 0, "raman_active": false, "kinetic_energy": "W 43%, O 43%"}, {"frequency_cm-1": 222, "symmetry": "Bg", "relative_intensity": null, "raman_active": true, "kinetic_energy": "O 66%, W 22%"}, {"frequency_cm-1": 233, "symmetry": "Au (∥ b)", "relative_intensity": 0, "raman_active": false, "kinetic_energy": "O 99%"}, {"frequency_cm-1": 248, "symmetry": "Ag", "relative_intensity": null, "raman_active": true, "kinetic_energy": "O 93%"}, {"frequency_cm-1": 258, "symmetry": "Bu (⊥ b)", "relative_intensity": 7, "raman_active": false, "kinetic_energy": "O 78%, W 20%"}, {"frequency_cm-1": 270, "symmetry": "Au (∥ b)", "relative_intensity": 0, "raman_active": false, "kinetic_energy": "O 99%"}, {"frequency_cm-1": 271, "symmetry": "Bg", "relative_intensity": null, "raman_active": true, "kinetic_energy": "O 75%, W 20%"}, {"frequency_cm-1": 282, "symmetry": "Bu (⊥ b)", "relative_intensity": 11, "raman_active": false, "kinetic_energy": "O 77%, W 21%"}, {"frequency_cm-1": 301, "symmetry": "Bg", "relative_intensity": null, "raman_active": true, "kinetic_energy": "O 97%"}, {"frequency_cm-1": 313, "symmetry": "Ag", "relative_intensity": null, "raman_active": true, "kinetic_energy": "O 95%"}, {"frequency_cm-1": 319, "symmetry": "Ag", "relative_intensity": null, "raman_active": true, "kinetic_energy": "O 93%"}, {"frequency_cm-1": 323, "symmetry": "Bu (⊥ b)", "relative_intensity": 6, "raman_active": false, "kinetic_energy": "O 94%"}, {"frequency_cm-1": 333, "symmetry": "Au (∥ b)", "relative_intensity": 22, "raman_active": false, "kinetic_energy": "O 91%"}, {"frequency_cm-1": 354, "symmetry": "Ag", "relative_intensity": null, "raman_active": true, "kinetic_energy": "O 87%"}, {"frequency_cm-1": 356, "symmetry": "Bu (⊥ b)", "relative_intensity": 7, "raman_active": false, "kinetic_energy": "O 97%"}, {"frequency_cm-1": 360, "symmetry": "Au (∥ b)", "relative_intensity": 2, "raman_active": false, "kinetic_energy": "O 93%"}, {"frequency_cm-1": 366, "symmetry": "Bu (⊥ b)", "relative_intensity": 25, "raman_active": false, "kinetic_energy": "O 84%, W 15%"}, {"frequency_cm-1": 371, "symmetry": "Bg", "relative_intensity": null, "raman_active": true, "kinetic_energy": "O 97%"}, {"frequency_cm-1": 374, "symmetry": "Au (∥ b)", "relative_intensity": 19, "raman_active": false, "kinetic_energy": "O 94%"}, {"frequency_cm-1": 392, "symmetry": "Bu (⊥ b)", "relative_intensity": 23, "raman_active": false, "kinetic_energy": "O 96%"}, {"frequency_cm-1": 400, "symmetry": "Bg", "relative_intensity": null, "raman_active": true, "kinetic_energy": "O 96%"}, {"frequency_cm-1": 403, "symmetry": "Ag", "relative_intensity": null, "raman_active": true, "kinetic_energy": "O 99%"}, {"frequency_cm-1": 406, "symmetry": "Au (∥ b)", "relative_intensity": 17, "raman_active": false, "kinetic_energy": "O 98%"}, {"frequency_cm-1": 419, "symmetry": "Ag", "relative_intensity": null, "raman_active": true, "kinetic_energy": "O 96%"}, {"frequency_cm-1": 444, "symmetry": "Ag", "relative_intensity": null, "raman_active": true, "kinetic_energy": "O 95%"}, {"frequency_cm-1": 466, "symmetry": "Bu (⊥ b)", "relative_intensity": 19, "raman_active": false, "kinetic_energy": "O 96%"}, {"frequency_cm-1": 484, "symmetry": "Au (∥ b)", "relative_intensity": 3, "raman_active": false, "kinetic_energy": "O 100%"}, {"frequency_cm-1": 486, "symmetry": "Bg", "relative_intensity": null, "raman_active": true, "kinetic_energy": "O 99%"}, {"frequency_cm-1": 530, "symmetry": "Ag", "relative_intensity": null, "raman_active": true, "kinetic_energy": "O 100%"}, {"frequency_cm-1": 576, "symmetry": "Bu (⊥ b)", "relative_intensity": 100, "raman_active": false, "kinetic_energy": "O 91%", "motion": "stretches W–O"}, {"frequency_cm-1": 593, "symmetry": "Ag", "relative_intensity": null, "raman_active": true, "kinetic_energy": "O 96%", "motion": "stretches W–O"}, {"frequency_cm-1": 627, "symmetry": "Bg", "relative_intensity": null, "raman_active": true, "kinetic_energy": "O 95%", "motion": "stretches W–O"}, {"frequency_cm-1": 664, "symmetry": "Bu (⊥ b)", "relative_intensity": 36, "raman_active": false, "kinetic_energy": "O 97%", "motion": "stretches W–O"}, {"frequency_cm-1": 709, "symmetry": "Bu (⊥ b)", "relative_intensity": 9, "raman_active": false, "kinetic_energy": "O 95%", "motion": "stretches W–O"}, {"frequency_cm-1": 719, "symmetry": "Ag", "relative_intensity": null, "raman_active": true, "kinetic_energy": "O 94%", "motion": "stretches W–O"}, {"frequency_cm-1": 744, "symmetry": "Ag", "relative_intensity": null, "raman_active": true, "kinetic_energy": "O 96%", "motion": "stretches W–O"}, {"frequency_cm-1": 758, "symmetry": "Au (∥ b)", "relative_intensity": 2, "raman_active": false, "kinetic_energy": "O 96%", "motion": "stretches W–O"}, {"frequency_cm-1": 815, "symmetry": "Bg", "relative_intensity": null, "raman_active": true, "kinetic_energy": "O 90%", "motion": "stretches W–O"}, {"frequency_cm-1": 824, "symmetry": "Bu (⊥ b)", "relative_intensity": 74, "raman_active": false, "kinetic_energy": "O 90%", "motion": "stretches W–O"}, {"frequency_cm-1": 826, "symmetry": "Bg", "relative_intensity": null, "raman_active": true, "kinetic_energy": "O 91%", "motion": "stretches W–O"}, {"frequency_cm-1": 843, "symmetry": "Au (∥ b)", "relative_intensity": 40, "raman_active": false, "kinetic_energy": "O 93%", "motion": "stretches W–O"}, {"frequency_cm-1": 898, "symmetry": "Ag", "relative_intensity": null, "raman_active": true, "kinetic_energy": "O 98%", "motion": "stretches W–O"}, {"frequency_cm-1": 899, "symmetry": "Bu (⊥ b)", "relative_intensity": 11, "raman_active": false, "kinetic_energy": "O 97%", "motion": "stretches W–O"}, {"frequency_cm-1": 922, "symmetry": "Au (∥ b)", "relative_intensity": 24, "raman_active": false, "kinetic_energy": "O 98%", "motion": "stretches W–O"}, {"frequency_cm-1": 940, "symmetry": "Ag", "relative_intensity": null, "raman_active": true, "kinetic_energy": "O 97%", "motion": "stretches W–O"}]}, "structure": {"cell": {"a": 9.808, "b": 10.652, "c": 7.18, "beta": 126.99}, "sites": [["Ag", "4i", 0.1818, 0, 0.5169], ["Er", "4g", 0, 0.193, 0], ["W", "4h", 0, 0.3325, 0.5], ["W", "4i", 0.2938, 0, 0.0305], ["O", "4i", 0.0591, 0, 0.8686], ["O", "4i", 0.4774, 0, 0.6617], ["O", "8j", 0.0477, 0.2324, 0.3495], ["O", "8j", 0.1697, 0.3691, 0.088], ["O", "8j", 0.2266, 0.3747, 0.7537]], "relaxed_in": "r²SCAN", "starting_structure": "a measured one from the Crystallography Open Database"}, "ground_state": {"method": "r²SCAN", "program": "our DFT code", "energy_above_hull_meV_per_atom": 0, "magnetic_order_without_4f_moments": "none"}, "notes_on_the_results": {"notes": ["The Born charges, as means over directions and each element's atoms, are 1.43 for Ag, 4.82 for Er, 5.52 for W and −2.16 for O. A line's dipole needn't follow from the mean Born charges, since their principal values run from −3.96 to −0.83 for O.", "The remaining notes are on the crystal's structure and ground state.", "The ground state's band edges weren't searched for again with spin–orbit coupling, so its gap with that may be too wide."]}, "run_times": {"this_property": ["Our DFT code, r²SCAN DFPT Γ-point phonons, permittivity and Born charges with their ground state (24 atoms, 36 k-points, 4×4×4 k-mesh for the field's response in a reduced basis): 17 min on 16 vCPUs (AMD EPYC)."]}}